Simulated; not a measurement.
{"formula": "Y2B5", "space_group": "P2_1/c", "property": "optical response and colour of a metal", "method": {"name": "r²SCAN", "program": "dft", "known_error": "In our tests on 21 metals, its reflectance near 633 nm missed the measured one by 4 percentage points in the median, but by 19 to 28 in copper, TiN and AuAl₂, and in an earlier test by 38 in VN."}, "notes": ["The spectrum is that of independent particles, without local fields or spin–orbit coupling. The free electrons' damping isn't calculated, but taken as 0.1 eV. The transitions between bands are smeared by 0.1 eV, and their lifetimes, which would smooth peaks and dips, are left out.", "A reflectance is a flat surface's at normal incidence, and the colour is that of its mirror reflection in daylight. They and ε are means over polarisations. The film is free-standing and has that mean ε, and the sunlight is AM1.5G. The sphere is far smaller than the wavelength, and a value for a range is a mean over photon energy.", "The lowest plasmon is taken as the first energy at which ε₁ rises through zero with an ε₂ under 2, or under 5 if that zero is sharp. The strongest peak of energy loss can lie far higher. Over 8 eV ε₁ often grazes zero, so the plasmon can be many eV wide, and another zero could have counted. Its energy hasn't been tested against measurement."], "structure": {"cell": {"a": 7.09, "b": 7.105, "c": 7.13, "beta": 103.27}, "sites": [["Y", "4e", 0.2312, 0.1922, 0.1255], ["Y", "4e", 0.2415, 0.6853, 0.2532], ["B", "4e", 0.0742, 0.5103, 0.9248], ["B", "4e", 0.3141, 0.5018, 0.9592], ["B", "4e", 0.4964, 0.1733, 0.4605], ["B", "4e", 0.4965, 0.5383, 0.8262], ["B", "4e", 0.5015, 0.0898, 0.9105]], "relaxed_in": "r²SCAN", "starting_structure": "a guess, made by putting other elements into another crystal's structure, and relaxing or resizing it with learned potentials"}, "values": {"unscreened_plasma_energy_of_free_electrons_eV": 2.16, "least_unscreened_plasma_energy_over_polarisations_eV": 1.97, "polarisation_of_plasmon_and_onset": "in the direction in which the crystal conducts best", "lowest_plasmon_eV": 17.8, "interband_onset_eV": null, "reflectance_percent": {"450 nm": 40, "550 nm": 42, "633 nm": 44, "650 nm": 44}, "permittivity_at_633_nm": {"ε1": 3.9, "ε2": 14}, "interband_ε2": {"0.5 eV": 43, "0.75 eV": 35, "1 eV": 27, "1.25 eV": 19, "1.5 eV": 15, "2 eV": 14, "3 eV": 10, "5 eV": 7.1}, "colour_CIELAB": {"L*": 71, "a*": 0, "b*": 2, "C*": 2}, "sunlight_absorbed_by_an_opaque_piece_percent": 52, "daylight_through_a_10_nm_film_percent": 34, "width_of_hyperbolic_range_eV": 0.0, "absorption_of_a_small_sphere_in_water_um2_per_um3": {"400 to 700 nm": 17, "700 to 1350 nm": 7.5}, "mean_interband_ε2_from_800_to_2500_nm": 27}, "ground_state": {"method": "r²SCAN", "program": "dft", "energy_above_hull_meV_per_atom": 0, "magnetic_order": "none"}, "notes_on_the_results": {"notes": ["The free electrons' plasma energy is 2.16 eV (2.3 along b, 2.2 at 7° from c and 2.0 nearly perpendicular to the bc plane). The plasmon is given for light polarised in the direction in which the crystal conducts best. That polarisation's ε₁ first rises through zero at 0.49 eV, but with an ε₂ of 46 that is too damped to count as a plasmon. The lowest zero that is sharp, or has little loss, is the plasmon at 17.80 eV.", "For light polarised in the direction in which the crystal conducts best, the ε₂ of the transitions between bands is already over 1 at 0.3 eV, the lowest energy that is looked at, so no onset is given. A clear window, in which it stays under 1 just above the plasmon, is looked for only where the plasmon lies under 5 eV.", "At 633 nm, by axis, ε is 1.1 + 11i at 15° from c, 5.2 + 19i at 29° from a and 5.3 + 11i along b. Depending on the polarisation, the reflectance runs from 39 to 50%, a contrast of 11 points.", "The absorption of a small sphere of it in water has no strong, clear peak between 0.5 and 5 eV, but rises to 48 μm² per μm³ by 5 eV. The sphere's plasmon needs ε₁ near −3.5 and a small ε₂.", "From 0.86 eV to 1.73 eV, ε₁ is negative for one polarisation and positive for another, and that is the widest of several such stretches. But to count as hyperbolic it has to be larger in size than ε₂ in both, and no such range is 0.05 eV wide. Within that stretch it comes nearest at 1.52 eV, where ε is −3.1 + 16i at 3° from c and 9.8 + 16i nearly perpendicular to the bc plane."]}, "run_times": {"this_property": ["r²SCAN single point with independent-particle optics (28 atoms, 180 k-points, 151 empty bands): 40 min on 16 vCPUs (AMD EPYC)."]}}